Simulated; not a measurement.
{"formula": "Ti2Ni5Pt", "space_group": "Pbam", "property": "electric field gradients and quadrupole couplings", "method": {"name": "r²SCAN", "program": "our DFT code", "known_error": "These runs use's own PAW data, which differ from the ground state's."}, "notes": ["The gradients are for atoms at rest. Vzz is the tensor's principal value of largest size. A coupling is the size of eQVzz/h, for the isotope's tabulated quadrupole moment Q (Stone, IAEA, INDC(NDS)-0833, 2021). A site's number counts its element's sites in the structure's order.", "Spin–orbit coupling is left out, which can move the gradients at and beside Pt. In our tests it moved some heavy elements' by next to nothing, and Bi's in Bi₂Se₃ by over half.", "We haven't compared a gradient at Pt with measurement, so the known error doesn't cover it."], "caution": "Some of these results are doubtful; see the notes after them.", "structure": {"cell": {"a": 5.164, "b": 10.313, "c": 3.621}, "sites": [["Ti", "4g", 0.239, 0.1307, 0], ["Ni", "2b", 0, 0, 0.5], ["Ni", "4g", 0.2432, 0.8712, 0], ["Ni", "4h", 0.0017, 0.2482, 0.5], ["Pt", "2d", 0, 0.5, 0.5]], "relaxed_in": "r²SCAN", "starting_structure": "a calculated one from the Alexandria database"}, "values": {"sites": {"Ti": {"Vzz_1e21_V_per_m2": 0.48, "asymmetry": 0.0, "isotope": "49Ti", "quadrupole_coupling_size_MHz": 2.87, "highest_NQR_line_MHz": 0.615}, "Ni1": {"Vzz_1e21_V_per_m2": -2.99, "asymmetry": 0.51, "isotope": "61Ni", "quadrupole_coupling_size_MHz": 11.7, "highest_NQR_line_MHz": 6.1}, "Ni2": {"Vzz_1e21_V_per_m2": -3.03, "asymmetry": 0.43, "isotope": "61Ni", "quadrupole_coupling_size_MHz": 11.9, "highest_NQR_line_MHz": 6.11}, "Ni3": {"Vzz_1e21_V_per_m2": -3.12, "asymmetry": 0.0, "isotope": "61Ni", "quadrupole_coupling_size_MHz": 12.2, "highest_NQR_line_MHz": 6.11}, "Pt": {"Vzz_1e21_V_per_m2": -13.9, "asymmetry": 0.54, "Vzz_axis": "at 40° to its shortest bond (to Ni)"}}}, "ground_state": {"method": "r²SCAN", "program": "our DFT code", "energy_above_hull_meV_per_atom": 13, "magnetic_order": "none"}, "notes_on_the_results": {"notes": ["By Löwdin's projections in our DFT code, Pt's d orbitals hold 8.98 electrons, and dxy + dx²−y² − (dxz + dyz)/2 − dz² is −0.04, with z along the axis of Vzz. These counts move charge from anions to cations, so they compare only between sites with like neighbours, and to about 0.03 electron. A positive imbalance makes Vzz more positive, but uneven p orbitals, which aren't counted, often outweigh it.", "The gradient at Pt is what is left of large parts that cancel.", "The gradient at Ni1, Ni2 and Ni3 is less sure than the known error says. In our repeats of gradients over 0.3 × 10²¹ V/m² that passed our other checks, our DFT code's and VASP's sizes differed by over a quarter at 17 of 48 sites of Ni, against 4% of the sites of most other elements.", "At Ti, Ni1, Ni2 and Ni3, a coarser mesh of k-points may change the gradient by up to a quarter, or by 0.04 × 10²¹ V/m² where it is small."]}, "run_times": {"this_property": ["Our DFT code, r²SCAN single point with electric field gradients (16 atoms, 936 k-points): 3.5 min on 4 vCPUs (Intel Xeon).", "Our DFT code, r²SCAN single point with electric field gradients on a coarser k-mesh as a check (16 atoms, 448 k-points): 41 s on 4 vCPUs (Intel Xeon).", "Our DFT code, r²SCAN single point (16 atoms, 448 k-points): 16 s on 16 vCPUs (AMD EPYC).", "Together these used 21 vCPU-minutes."]}}